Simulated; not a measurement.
{"formula": "Y2ScRu", "space_group": "Imm2", "property": "Mössbauer parameters", "of": {"nucleus": "99Ru"}, "method": {"name": "r²SCAN", "program": "dft", "known_error": "In our tests its isomer shifts missed 11 measured ones by 0.06 mm/s on average, of a range of 1.9."}, "notes": ["The parameters are for atoms at rest. Velocities are for the γ ray of 89.4 keV. The coupling is eQVzz, for the excited level's tabulated quadrupole moment Q of +231 mb (Stone, IAEA, INDC(NDS)-0833, 2021).", "The isomer shift is against Ru metal, from the density at the nucleus by a straight line that is fitted to the measured shifts of 11 sites. Four of those are complex ions, which we calculated in salts of our own choice. We haven't compared this nucleus's calculated couplings with measured ones.", "Where the asymmetry is near 1, the signs and Vzz's axis say little."], "values": {"sites": {"Ru": {"isomer_shift_mm_per_s": 0.01, "quadrupole_coupling_mm_per_s": -0.67, "Vzz_1e21_V_per_m2": -8.64, "asymmetry": 0.9, "Vzz_axis": "along b"}}}, "structure": {"cell": {"a": 3.485, "b": 5.196, "c": 10.715}, "sites": [["Y", "2a", 0, 0, 0], ["Y", "2b", 0, 0.5, 0.1997], ["Sc", "2a", 0, 0, 0.3915], ["Ru", "2b", 0, 0.5, 0.7091]], "relaxed_in": "r²SCAN", "starting_structure": "a calculated one from the Alexandria database"}, "ground_state": {"method": "r²SCAN", "program": "dft", "energy_above_hull_meV_per_atom": 90, "magnetic_order": "none"}, "notes_on_the_results": {"notes": ["By Löwdin's projections, Ru's d orbitals hold 7.59 electrons, and dxy + dx²−y² − (dxz + dyz)/2 − dz² is −0.04, with z along the axis of Vzz. These counts move charge from anions to cations, so they compare only between sites with like neighbours, and to about 0.03 electron. A positive imbalance makes Vzz more positive, but uneven p orbitals, which aren't counted, often outweigh it.", "The remaining notes are on the crystal's structure and ground state.", "Another structure of this formula, one from Alexandria in space group Pnma, lies 70 meV per atom below the crystal."]}, "run_times": {"this_property": ["r²SCAN single point with electric field gradients, 2 runs (4 atoms): 15 s (4,096 k-points) and 52 s (11,664 k-points) on 16 vCPUs (Intel Xeon).", "r²SCAN single point (4 atoms, 2,560 k-points): 79 s on 4 vCPUs (Intel Xeon).", "Together these used 23 vCPU-minutes."]}}